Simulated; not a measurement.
{"series": "Hf0.5Zr0.5O2 with n Sr on cation sites and n anion vacancies, in a cell of 32 formula units, as a (111) film at -2% strain", "what_changes": "the number n", "about": "These values are gathered from the members' own records, and the series may have further members that aren't given here. A pair of members is compared in the methods that have both. The methods disagree on it if two put it in opposite orders, each by more than any stated margin, and it's otherwise too close to tell if one is within that margin. Signs are counted likewise. A percentage is null where the mean size is within the margin. Agreement between methods doesn't show that they're right.", "quantities": [{"quantity": "the tetragonal (P4₂/nmc) phase's energy over that of the polar phase in the film's named orientation, in meV per formula unit"}, {"quantity": "the best-oriented polar phase's energy over that of the polar phase in the film's named orientation, in meV per formula unit"}, {"quantity": "the polar phase's gap, in eV", "methods_and_checks": ["DFT, from structures that the learned potential PET-MAD proposed. Each semilocal functional has its own relaxations, and any other method is a single point on those of r²SCAN+rVV10. A film is a bulk cell, strained from its own composition's stress-free polar phase. The gap counts a defect's level. The nearest checks against measurements follow. The HSE06 gap, against a film of Hf0.5Zr0.5O2: 6% too high on 1 value (mark 10%). This met our marks."], "agreement": {"margin": 0.03, "all methods": {"on_each_pair's_order": {"agree": 3, "disagree": 0}}, "r²SCAN against r²SCAN+rVV10": {"on_each_pair's_order": {"agree": 3, "disagree": 0}, "mean_difference": 0.00667, "mean_absolute_difference_as_percent_of_the_mean_size": 0.5}, "PBEsol against r²SCAN+rVV10": {"on_each_pair's_order": {"agree": 3, "disagree": 0}, "mean_difference": -0.513, "mean_absolute_difference_as_percent_of_the_mean_size": 11.9}, "LDA against r²SCAN+rVV10": {"on_each_pair's_order": {"agree": 3, "disagree": 0}, "mean_difference": -0.51, "mean_absolute_difference_as_percent_of_the_mean_size": 11.8}, "HSE06 against r²SCAN+rVV10": {"on_each_pair's_order": {"agree": 3, "disagree": 0}, "mean_difference": 1.12, "mean_absolute_difference_as_percent_of_the_mean_size": 26.1}}}, {"quantity": "the barrier to uniform reversal by the tetragonal structure, in meV per formula unit"}, {"quantity": "the barrier to uniform reversal across the cation planes, in meV per formula unit"}, {"quantity": "the barrier on the lowest free path found, in meV per formula unit"}, {"quantity": "the polarisation that reverses by the tetragonal structure, in μC/cm²", "methods_and_checks": ["DFT, from structures that the learned potential PET-MAD proposed. Each semilocal functional has its own relaxations, and any other method is a single point on those of r²SCAN+rVV10. A film is a bulk cell, strained from its own composition's stress-free polar phase. The nearest checks against measurements follow, for r²SCAN+rVV10. The polarisation by the tetragonal route, against spontaneous ones inferred from Y-doped HfO2 films: 12% off on 3 values (mark 20%). This met our marks. That polarisation, against √3 times the remanent one of (111) HfO2 films with Ce, Y or Zr: 2.1 times as large on 5 values (mark 20%); the changes are 46% off; 2 of 2 go the right way. This missed our marks. A remanent value counts only the part of a film that is polar and switches."], "agreement": {"margin": 0.3, "all methods": {"on_each_pair's_order": {"agree": 1, "disagree": 0}}, "r²SCAN against r²SCAN+rVV10": {"on_each_pair's_order": {"agree": 1, "disagree": 0}, "mean_difference": -1.75, "mean_absolute_difference_as_percent_of_the_mean_size": 3.2}, "PBEsol against r²SCAN+rVV10": {"on_each_pair's_order": {"agree": 1, "disagree": 0}, "mean_difference": 0.5, "mean_absolute_difference_as_percent_of_the_mean_size": 0.9}, "LDA against r²SCAN+rVV10": {"on_each_pair's_order": {"agree": 1, "disagree": 0}, "mean_difference": 2.4, "mean_absolute_difference_as_percent_of_the_mean_size": 4.4}}}, {"quantity": "the polarisation that reverses across the cation planes, in μC/cm²", "methods_and_checks": ["DFT, from structures that the learned potential PET-MAD proposed. Each semilocal functional has its own relaxations, and any other method is a single point on those of r²SCAN+rVV10. A film is a bulk cell, strained from its own composition's stress-free polar phase. The nearest checks against measurements follow, for r²SCAN+rVV10. The polarisation by the tetragonal route, against spontaneous ones inferred from Y-doped HfO2 films: 12% off on 3 values (mark 20%). This met our marks. That polarisation, against √3 times the remanent one of (111) HfO2 films with Ce, Y or Zr: 2.1 times as large on 5 values (mark 20%); the changes are 46% off; 2 of 2 go the right way. This missed our marks. A remanent value counts only the part of a film that is polar and switches."], "agreement": {"margin": 0.3, "all methods": {"on_each_pair's_order": {"agree": 2, "disagree": 0, "too_close_to_tell": 1}}, "r²SCAN against r²SCAN+rVV10": {"on_each_pair's_order": {"agree": 3, "disagree": 0}, "mean_difference": 1.4, "mean_absolute_difference_as_percent_of_the_mean_size": 2.2}, "PBEsol against r²SCAN+rVV10": {"on_each_pair's_order": {"agree": 3, "disagree": 0}, "mean_difference": 0.367, "mean_absolute_difference_as_percent_of_the_mean_size": 0.8}, "LDA against r²SCAN+rVV10": {"on_each_pair's_order": {"agree": 2, "disagree": 0, "too_close_to_tell": 1}, "mean_difference": 0.4, "mean_absolute_difference_as_percent_of_the_mean_size": 1.1}}}]}